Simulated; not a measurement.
{"formula": "MgNiZn11", "space_group": "C2/m", "property": "Bader charges", "method": {"name": "r²SCAN, with Bader's analysis of the density", "program": "our DFT code", "known_error": "In our tests on over 100 crystals, our DFT code's and VASP's mean charges of an element differed by 0.01 e in the median, and by about 0.3 e at most, in perchlorates, where our DFT code's match a calculation with all the electrons."}, "notes": ["Sites are numbered by element in the order of the structure's list, and are given only where an element's atoms differ by 0.05 e or more.", "A Bader charge is not an oxidation state: in a salt it's usually smaller, and in an alloy it also counts how the atoms share the space.", "Our own script averages the atoms' charges, and gives any maximum of the density on a bond between two like atoms of a non-metal or metalloid to those atoms.", "Electrons between the atoms, as in an electride, count as an atom's unless the density has a maximum there."], "structure": {"cell": {"a": 5.025, "b": 12.363, "c": 6.536, "beta": 112.16}, "sites": [["Mg", "2a", 0, 0, 0], ["Ni", "2c", 0, 0, 0.5], ["Zn", "2d", 0, 0.5, 0.5], ["Zn", "4e", 0.25, 0.25, 0], ["Zn", "8j", 0.118, 0.3929, 0.2184], ["Zn", "8j", 0.162, 0.1706, 0.3557]], "relaxed_in": "r²SCAN", "starting_structure": "a calculated one from the Alexandria database"}, "values": {"mean_charges_e": {"Mg": 1.62, "Ni": -0.47, "Zn": -0.1}, "charges_of_unlike_sites_e": {"Zn1": -0.07, "Zn2": -0.17, "Zn3": -0.15, "Zn4": -0.04}, "mean_basin_volumes_Å3": {"Mg": 6.8, "Ni": 14.0, "Zn": 15.2}}, "ground_state": {"method": "r²SCAN", "program": "our DFT code", "energy_above_hull_meV_per_atom": 50, "magnetic_order": "none"}, "run_times": {"this_property": ["Our DFT code, r²SCAN single point with Bader charges (13 atoms, 480 k-points): 24 s on 16 vCPUs (Intel Xeon)."]}}